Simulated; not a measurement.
{"material": "amorphous Si₅₄Al₂₃Zr₂₃ oxynitride with 9% N", "family": "silicate glasses and oxynitrides", "design": {"base": "Si", "second": "Zr", "second_percent": 23, "third": "Al", "third_percent": 23, "fourth": null, "fourth_percent": 0, "nitrogen": 9}, "nominal_atomic_percent": {"Al": 8.2, "N": 5.79, "O": 58.54, "Si": 19.26, "Zr": 8.2}, "method": "The learned potential PET-MAD-S 1.6 cooled 6 melts of about 100 atoms (starting temperature 3800 to 4500 K) at 83 to 98 K/ps, with its pressure corrected to DFT's, to 45% of their starting temperature, and then to 300 K in a few ps. r²SCAN+rVV10 then relaxed each glass's atoms and volume at 0 K. Springs kept the hot anions from pairing. So fast a quench leaves more disorder than a real glass has, and the composition may really crystallise or unmix. VASP then calculated the cells in r²SCAN+rVV10 at one k-point, without spin. A cell counts as relaxed if no force is over 0.15 eV/Å. A learned potential proposes how the ions follow a strain or a field, and directions in which it slides are pinned. That can leave one cell's modulus a fifth too high. The moduli are Voigt's averages, an upper bound. Neighbours are counted within 1.32 times the cation's usual distance to its three nearest anions, and their means are over the cations. The mean bond length averages each kind of bond's median. The formation energy is from the elements' crystals and molecules, whose runs had their own cutoff and k-meshes, with no correction. The electrons' responses are plain r²SCAN's. The spectrum is of independent electrons on a finer mesh, with the empty bands raised by HSE06's shift. Tauc's line is fitted where α is 30,000 to 200,000 per cm, and no gap is given where it ends well below the cells' lowest transitions. The index is at 633 nm, from ε∞ in a finite field, with that spectrum's dispersion.", "check_against_measurements": {"summary": "Against measurements on dense films and bulk glasses of oxides and oxynitrides, this method's mean error, and its root-mean-square error in a change, were: density 1% low and 5% (45 cases); Young's modulus 18% low and 21% (29 cases); index 1% high and 3% (34 cases); dielectric constant κ 3% low and 37% (76 cases); Tauc gap 13% low and 23% (31 cases, and 1 with no value). Over amorphous materials of all sorts, they were 1% high and 2% for 50 bond lengths, and 1% high and 13% for 53 coordination numbers. No formation energy or thermal conductivity was compared.", "properties": {"density": {"bar": "met", "least_change_taken_as_resolved": "12%"}, "Young's modulus": {"bar": "missed, with an error in a change of 21% (23% among films), against a bar of 11% and 64% for predicting no change", "least_change_taken_as_resolved": "26%"}, "refractive index": {"bar": "missed, with an error in a change of 4.1% among films, against a bar of 3.5% and 19% for predicting no change", "least_change_taken_as_resolved": "7%"}, "dielectric constant κ": {"bar": "missed, with an error in a change of 37% (45% among films), against a bar of 15% and 90% for predicting no change", "least_change_taken_as_resolved": "45%"}, "Tauc gap": {"bar": "missed, with an error in a change of 23%, against a bar of 9% and 39% for predicting no change", "least_change_taken_as_resolved": "26%"}, "mean bond length": {"bar": "missed, with an error in a change of 2.7% among films, against a bar of 2% and 22% for predicting no change", "least_change_taken_as_resolved": "4%"}, "mean coordination number": {"bar": "missed, with an error in a change of 13% (15% among films), against a bar of 10% and 69% for predicting no change", "least_change_taken_as_resolved": "17%"}}}, "density_g_per_cm3": {"mean": 3.152, "standard_error": 0.079, "cells": 6}, "youngs_modulus_gpa": {"mean": 93.546, "standard_error": 7.514, "cells": 6}, "refractive_index": {"mean": 1.731, "standard_error": 0.013, "cells": 4}, "static_dielectric_constant": {"mean": 7.849, "standard_error": 0.226, "cells": 4}, "tauc_gap_ev": {"mean": 4.964, "standard_error": 0.172, "cells": 4}, "mean_coordination": {"mean": 4.43, "standard_error": 0.038, "cells": 6}, "mean_bond_length_angstrom": {"mean": 1.808, "standard_error": 0.004, "cells": 6}, "formation_energy_ev_per_atom": {"mean": -2.949, "standard_error": 0.014, "cells": 6}, "reuss_lower_bound_on_youngs_modulus_gpa": 83.743, "neighbours": {"Al": {"N": {"number": 0.429, "median_distance_angstrom": 1.885}, "O": {"number": 3.837, "median_distance_angstrom": 1.786}}, "N": {"Al": {"number": 0.6, "median_distance_angstrom": 1.885}, "Si": {"number": 1.914, "median_distance_angstrom": 1.706}, "Zr": {"number": 0.657, "median_distance_angstrom": 2.132}}, "O": {"Al": {"number": 0.536, "median_distance_angstrom": 1.786}, "Si": {"number": 1.134, "median_distance_angstrom": 1.627}, "Zr": {"number": 0.715, "median_distance_angstrom": 2.103}}, "Si": {"N": {"number": 0.578, "median_distance_angstrom": 1.706}, "O": {"number": 3.431, "median_distance_angstrom": 1.627}}, "Zr": {"N": {"number": 0.469, "median_distance_angstrom": 2.132}, "O": {"number": 5.122, "median_distance_angstrom": 2.103}}}, "spectrum": {"note": "Near and below the gap it includes the defect states that so fast a quench leaves.", "photon_energy_ev": [4.0, 4.5, 5.0, 5.5, 6.0, 6.5, 7.0, 7.5, 8.0], "epsilon_2": [0.0, 0.022, 0.013, 0.164, 0.445, 0.766, 1.276, 1.666, 1.986]}, "notes_on_the_results": {"remarks": ["HSE06's highest filled and lowest empty levels at Γ, which may be a defect's, lie 4.99, 5.06, 4.80, 4.42 eV apart in the cells. It puts the six levels on each side of the gap 1.11 eV further apart, on average, than r²SCAN does.", "Tauc's line is fitted to the cells' mean r²SCAN spectrum of independent electrons, raised by that much, where α is 30,000 to 200,000 cm⁻¹. α first reaches 10,000 cm⁻¹ at 5.25 eV and 100,000 cm⁻¹ at 6.35 eV.", "The cells' own indices are 1.727, 1.731, 1.699, 1.764, and those cells' mean density is 3.217 g/cm³."]}, "run_times": ["melt and quench on the learned potential PET-MAD-S 1.6 (with VASP's single points, to correct its pressure), 6 runs (98 to 104 atoms): 5,501 to 5,836 s each on 4 vCPUs (AMD EPYC).", "r²SCAN+rVV10 relaxation in VASP, 6 runs (98 to 104 atoms): 356 to 643 s each on 16 vCPUs (AMD EPYC, Intel Xeon).", "r²SCAN response to a field in VASP, 4 runs (98 to 101 atoms): 844 to 1,912 s each on 16 vCPUs (AMD EPYC, Intel Xeon).", "r²SCAN response to a field in VASP (again, by damped steps, as the Born charges had missed their sum rule), 2 runs (98 to 101 atoms): 1,842 to 2,922 s each on 16 vCPUs (AMD EPYC).", "r²SCAN+rVV10 force constants in VASP, 4 runs (98 to 101 atoms): 401 to 622 s each on 16 vCPUs (AMD EPYC, Intel Xeon).", "r²SCAN+rVV10 elastic constants in VASP, 6 runs (98 to 104 atoms): 624 to 1,229 s each on 16 vCPUs (AMD EPYC, Intel Xeon).", "HSE06 levels in VASP, 4 runs (98 to 101 atoms): 142 to 202 s each on 16 vCPUs (AMD EPYC, Intel Xeon).", "r²SCAN optical spectrum in VASP, 4 runs (98 to 101 atoms): 454 to 698 s each on 16 vCPUs (AMD EPYC, Intel Xeon)."]}